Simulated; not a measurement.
{"formula": "CsRbBi", "space_group": "R3m", "property": "refractive index and optical absorption", "method": {"name": "r²SCAN+rVV10 by independent particles, moved to HSE06's gap, without excitons, local fields, phonons or spin–orbit coupling", "program": "dft", "known_error": "In our test on PbTe, whose gap spin–orbit coupling nearly closes, this method falsely made it a solar cell of 28% efficiency."}, "notes": ["If p, d or f levels of Bi form a band edge, spin–orbit coupling mixes them, which can brighten a weak or forbidden transition, though not one that parity forbids, and can shrink the spread between polarisations.", "Coordinates of k are in the reciprocal axes of the conventional cell.", "The remaining notes are on the crystal's structure and ground state.", "Without spin–orbit coupling, the gap in r²SCAN+rVV10 of a compound of Pb, Bi or Po can be far wider than the real one, as it is in PbTe and Bi₂Te₃.", "With spin–orbit coupling a gap in r²SCAN+rVV10 is usually too narrow, so it needn't be nearer the real one than the gap without."], "caution": "Some of these results are doubtful; see the notes after them.", "structure": {"cell": {"a": 6.359, "c": 25.525}, "sites": [["Cs", "3a", 0, 0, 0], ["Cs", "3a", 0, 0, 0.1492], ["Rb", "3a", 0, 0, 0.4381], ["Rb", "3a", 0, 0, 0.5905], ["Bi", "3a", 0, 0, 0.7354], ["Bi", "3a", 0, 0, 0.8572]], "relaxed_in": "r²SCAN+rVV10", "starting_structure": "a calculated one from the Alexandria database"}, "values": {"refractive_index_at_long_wavelengths": 2.76, "electronic_permittivity": 7.62, "refractive_index_at_589_nm": 2.72, "refractive_index_at_589_nm_by_polarisation": {"across c": 2.72, "along c": 2.8}, "birefringence_at_long_wavelengths": 0.21, "birefringence_at_589_nm": 0.075, "abbe_number": null, "onset_of_direct_absorption_at_1_per_μm_eV": 0.65, "onset_above_band_gap_eV": 0.23, "onset_of_direct_absorption_at_10_per_μm_eV": 1.76, "direct_absorption_at_589_nm_per_μm": 26, "efficiency_of_an_ideal_solar_cell_0.5_μm_thick_by_direct_absorption_percent": 9.6}, "ground_state": {"method": "r²SCAN+rVV10", "program": "dft", "energy_above_hull_meV_per_atom": 23, "magnetic_order": "none"}, "notes_on_the_results": {"notes": ["Spin–orbit coupling takes much of HSE06's gap, so this spectrum, which lacks it, may be far from the real one.", "Every transition is moved up by 0.24 eV, which makes the least direct gap 0.65 eV, as in HSE06. The band gap in HSE06 is 0.42 eV, and without phonons nothing is absorbed between the two.", "The transition across r²SCAN+rVV10's least direct gap, at the zone-boundary point k = (0, 0, 1.5), is weak: its Kane energy 2|p|²/m is 0.90 eV, as a mean over polarisations (1.3 across c and 0.00 along c). That is summed over the 2 transitions within about 0.03 eV of the lowest. The first transition at that point whose mean Kane energy is 1 eV or more lies 1.53 eV higher.", "Some polarisation reaches 1 per μm at 0.65 eV, and at 0.92 eV all of them do, a spread of 0.27 eV. By axis, it is first reached at 0.65 eV across c and 0.92 eV along c.", "Up to 8 eV, the mean ε₂, smoothed by 0.1 eV, has peaks of 2.3 at 0.8 eV, 4.8 at 2.1 eV and 12 at 3.4 eV.", "Light of 589 nm lies above the direct gap, so the index there is the real part of a complex one, which we haven't tested and which can change fast with the wavelength. The mean index doesn't rise from 656 nm to 486, where it is 2.89 and 2.69, so it has no Abbe number.", "Sunlight (AM1.5G) offers 66.8 mA/cm² above the band gap of 0.42 eV, of which a film 500 nm thick on a mirror, with no reflection at its front, absorbs 60.3 by direct transitions. With only the radiative loss of a perfect absorber with that gap, a film's efficiency would be 9.6%.", "Spin–orbit coupling, which is left out, leaves little or no band gap, and may move the onsets too. A solar cell's efficiency could be far from this one.", "The onsets share the error of HSE06's gap. In our tests on 27 semiconductors to which it gave under 1 eV, HSE06 missed the measured gap by 0.2 eV on average.", "The remaining notes are on the crystal's structure and ground state.", "Spin–orbit coupling takes the ground state's density of states at the Fermi level from 0.00 to 0.20 per eV per atom."]}, "run_times": {"this_property": ["HSE06 single point with band energies, 2 runs (6 atoms, 108 k-points): 44 s (bands at 3 k-points) and 71 s (bands at 4 k-points) on 16 vCPUs (Intel Xeon).", "r²SCAN+rVV10 single point with independent-particle optics (6 atoms, 196 k-points, 82 bands, k·p interpolation between the k-points): 1.9 min on 4 vCPUs (Intel Xeon).", "r²SCAN+rVV10 single point with independent-particle optics (6 atoms, 196 k-points, 1 k-point for the optics, 10 empty bands): 83 s on 4 vCPUs (Intel Xeon).", "Together these used 44 vCPU-minutes."]}}